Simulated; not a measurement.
{"material": "amorphous SiO₂/largely crystalline HfO₂ with an oxide layer of 75% Ti and 25% Mo", "family": "dipole layers between amorphous silica and largely crystalline hafnia", "design": {"dopant": "Ti", "codopant": "Mo", "share": 25}, "added_cations_1e14_per_cm2": {"Mo": 1.81, "Ti": 5.44}, "method": "Learned potentials made this structure. NEP89 quenched the two films, and PET-MAD relaxed them, and then, with every mass set to 25 u, melted the middle of the stack at 5000 K, held it at 3200 K for 4.5 ps, cooled it to 1400 K in 9 ps and then to 100 K, and relaxed it. r²SCAN at 500 eV (PAW, Γ point, dipole correction) then relaxed it for up to 12 steps, towards 0.12 eV/Å. Atoms tagged 0 stayed where the potentials put them, and those tagged 2 moved as one body. The undoped stacks' and crystalline oxides' values were calculated beforehand in the DFT code, with the same PAW files. A threshold shift is the vacuum step of a blank, which is the same stack with a layer of HfO₂, less this stack's.", "check_against_measurements": "This method missed its check: for six elements, differences between mean shifts were 0.32 V off, where 0.25 was allowed and predicting no change gives 0.44. That supports a large change's direction, and not its size. The other quantities are unchecked. No measured shift was compared for Mo. Measured with Ti alone, in other stacks: about +0.25 V for 1 nm of its oxide (Maeng et al., Applied Physics Letters 96, 082905, 2010).", "limits": "There is no silicon channel, gate metal or fixed charge, and the layer was put at the interface by hand. The potentials have no explicit long-range electrostatics. PET-MAD's energies favour large dipoles more than r²SCAN's do, so it probably exaggerates differences between layers. The slab's free faces can set its gap. The melt's height is fixed by an assumed volume for each oxide, which the added thickness mostly repeats.", "note": "This is one small glass. Its step scatters from glass to glass by 0.6 to 1.2 V, depending on the layer, so only the mean of many is a prediction. A state's shares are as the DFT code divides it among the atoms, and another division would give other shares.", "zero_of_the_shifts": "The blank only adds HfO₂ to HfO₂, which should shift nothing, yet its vacuum step lies 0.26 ± 0.05 V from that of the stack with no layer, for an unknown cause. So the zero of these shifts is unsure by about that much, and those from the blank were mostly more negative than the measured ones. This layer's mean shift is negative from the blank and positive from the stack with no layer, so the calculation doesn't show which way it moves a threshold.", "threshold_shift_of_all_cells_V": {"mean": -0.128, "standard_error": 0.061, "cells": 125, "mean_from_the_stack_with_no_layer": 0.131}, "r2SCAN": {"vacuum_step_hafnia_less_silica_eV": -0.914, "slab_gap_eV": 1.805, "highest_filled_state_shares": {"Si": 0.0, "O": 0.96, "Hf": 0.04, "Mo": 0.0, "Ti": 0.0}, "lowest_empty_state_shares": {"Si": 0.0, "O": 0.35, "Hf": 0.02, "Mo": 0.56, "Ti": 0.07}, "threshold_shift_V": -1.488, "largest_force_left_eV_per_angstrom": 0.066, "dopants": {"Mo": {"effective_coordination_number": 4.05, "oxygen_bond_angstrom": 1.791, "share_of_its_oxygens_on_Si": 0.22, "share_of_its_oxygens_on_Hf": 0.44}, "Ti": {"effective_coordination_number": 4.41, "oxygen_bond_angstrom": 1.872, "share_of_its_oxygens_on_Si": 0.28, "share_of_its_oxygens_on_Hf": 0.64}}, "Si_O_Si_bridges": 43, "oxygens_on_one_Si": 10, "O_O_bonds": 0}, "structure_from_the_learned_potentials": {"cell_angstrom": [10.5, 10.5, 29.0], "elements": "Si O O O O O Si Si Si O O Si O O O O Si O Si O O Si Si O O O Si O O Si O O Si Si O Si O Si O O Si Si Si O O O O O Si O O O O O O O O O Si O O O Si O Si O Si O O O Si O Hf Hf Hf O O O O O O O O O O O O Hf Hf Hf O O Hf Hf Hf O Hf Hf O Hf Hf O O O O O Hf O O O Hf Hf O Hf O O O Hf O Hf O O O O O O O O Hf O O O O O O Hf Hf Hf O Hf O O O O Mo O O Ti Ti Ti O O Ti O O O O O O Mo O O O Ti O O O O O Ti", "tags": "11100010111010010101100000010100011110001100100101010010101101101001010122221122211221111112112221212121112211112111221221111222221221212221112211111111111111111111111111", "positions_angstrom": [[9.692, 6.494, 10.895], [8.985, 5.58, 9.73], [5.336, 6.824, 11.278], [1.648, 9.165, 5.447], [3.771, 7.743, 5.069], [7.476, 1.032, 5.71], [2.721, 2.234, 11.813], [8.667, 5.42, 8.123], [8.559, 7.07, 13.713], [1.38, 9.019, 13.008], [5.619, 4.032, 10.837], [5.131, 8.196, 5.856], [8.61, 2.751, 11.819], [7.151, 5.95, 8.003], [3.136, 3.356, 7.012], [8.974, 6.275, 12.346], [9.757, 3.975, 6.1], [6.62, 5.783, 16.143], [4.71, 3.02, 6.984], [3.797, 2.16, 10.61], [1.899, 4.407, 9.133], [0.182, 9.459, 6.063], [2.316, 7.725, 5.765], [6.136, 0.165, 7.732], [9.752, 8.157, 5.725], [8.655, 4.036, 7.289], [6.038, 0.501, 6.172], [5.542, 9.297, 10.072], [9.465, 2.635, 5.295], [1.824, 4.739, 10.728], [4.958, 1.707, 6.046], [1.26, 6.576, 5.346], [10.224, 6.617, 5.91], [4.592, 8.214, 10.808], [0.684, 10.467, 15.49], [5.252, 2.606, 10.1], [6.953, 7.255, 13.79], [5.891, 5.716, 7.014], [1.317, 1.88, 8.314], [0.708, 3.971, 6.818], [6.446, 10.419, 9.313], [4.877, 5.284, 11.624], [0.189, 0.71, 8.472], [9.818, 6.382, 7.482], [10.162, 8.201, 16.407], [0.458, 9.828, 7.639], [9.933, 0.17, 5.347], [6.301, 1.327, 10.212], [9.016, 1.282, 6.063], [1.533, 3.296, 11.449], [6.062, 6.858, 5.84], [10.333, 0.21, 9.976], [9.345, 1.273, 7.684], [4.539, 5.926, 7.906], [3.509, 7.704, 9.708], [2.402, 7.455, 7.375], [9.602, 8.133, 10.616], [9.585, 5.311, 5.172], [2.708, 9.888, 12.746], [0.722, 5.899, 11.006], [4.741, 8.423, 7.427], [8.467, 10.392, 11.846], [9.25, 6.854, 16.617], [5.104, 2.772, 8.528], [9.136, 9.701, 10.49], [5.697, 9.625, 5.349], [1.774, 3.389, 7.883], [6.378, 2.086, 13.334], [5.662, 4.224, 6.414], [3.83, 8.975, 12.01], [3.788, 7.325, 8.182], [7.948, 9.829, 9.395], [4.363, 4.466, 23.491], [7.863, 9.719, 23.51], [6.113, 1.802, 22.395], [7.863, 0.687, 22.117], [2.959, 6.91, 20.288], [9.992, 5.558, 17.328], [6.115, 8.424, 23.879], [4.364, 3.213, 21.906], [7.867, 8.468, 21.924], [2.9, 0.004, 16.881], [1.475, 6.928, 17.937], [6.111, 5.614, 23.924], [6.11, 0.368, 23.931], [8.161, 7.284, 17.735], [6.211, 2.009, 20.348], [5.627, 4.51, 17.396], [3.798, 4.995, 20.012], [4.868, 9.503, 16.812], [5.869, 8.612, 18.21], [4.363, 0.686, 22.109], [4.914, 3.254, 14.378], [0.854, 2.818, 19.599], [4.363, 9.72, 23.506], [0.863, 0.687, 22.11], [0.863, 4.468, 23.497], [7.896, 3.285, 19.794], [4.366, 8.466, 21.923], [3.06, 6.567, 16.525], [7.862, 4.466, 23.495], [9.466, 3.377, 15.887], [2.613, 0.37, 23.927], [7.999, 9.584, 19.452], [6.276, 2.997, 16.068], [9.785, 4.226, 19.629], [2.615, 7.056, 22.404], [9.61, 3.174, 23.87], [8.992, 6.299, 15.098], [3.375, 8.293, 17.769], [4.477, 1.487, 19.544], [0.358, 5.948, 19.289], [9.616, 8.426, 23.88], [4.406, 8.238, 19.649], [4.365, 3.438, 18.765], [9.392, 8.456, 13.79], [7.864, 5.942, 22.111], [9.612, 1.805, 22.399], [9.046, 1.423, 14.185], [9.615, 7.057, 22.405], [2.615, 5.615, 23.924], [9.458, 7.068, 20.134], [9.637, 1.762, 20.246], [7.813, 2.018, 18.287], [2.545, 1.922, 20.212], [2.614, 3.175, 23.862], [0.859, 3.214, 21.913], [9.614, 0.37, 23.931], [2.613, 1.803, 22.393], [7.863, 3.214, 21.91], [5.374, 0.879, 17.812], [9.613, 5.615, 23.925], [0.865, 5.939, 22.11], [6.11, 7.193, 20.293], [0.864, 8.465, 21.923], [9.247, 0.416, 18.73], [0.863, 9.721, 23.506], [6.114, 7.057, 22.403], [6.112, 3.172, 23.864], [1.431, 8.975, 17.38], [1.959, 7.989, 15.475], [4.28, 4.991, 15.63], [4.365, 5.939, 22.106], [2.613, 8.427, 23.877], [0.597, 4.077, 16.257], [3.469, 2.747, 13.143], [4.631, 7.681, 15.594], [5.69, 6.392, 14.801], [7.715, 7.858, 19.419], [0.496, 8.799, 14.59], [6.234, 10.475, 15.668], [0.355, 9.77, 18.762], [2.593, 1.061, 15.435], [1.485, 5.352, 15.437], [3.86, 2.232, 15.717], [1.233, 2.508, 15.4], [3.958, 10.099, 19.679], [8.655, 0.437, 16.678], [1.9, 4.631, 20.006], [8.013, 1.5, 12.751], [1.451, 3.914, 17.795], [3.299, 10.451, 14.156], [4.246, 5.882, 18.207], [9.988, 1.45, 15.973], [0.138, 1.771, 17.764], [2.195, 0.714, 11.947], [6.836, 4.676, 18.952], [5.226, 5.073, 13.234], [3.282, 5.217, 11.292], [6.789, 1.32, 16.727]]}, "structure_after_r2SCAN": {"cell_angstrom": [10.5, 10.5, 29.0], "elements": "Si O O O O O Si Si Si O O Si O O O O Si O Si O O Si Si O O O Si O O Si O O Si Si O Si O Si O O Si Si Si O O O O O Si O O O O O O O O O Si O O O Si O Si O Si O O O Si O Hf Hf Hf O O O O O O O O O O O O Hf Hf Hf O O Hf Hf Hf O Hf Hf O Hf Hf O O O O O Hf O O O Hf Hf O Hf O O O Hf O Hf O O O O O O O O Hf O O O O O O Hf Hf Hf O Hf O O O O Mo O O Ti Ti Ti O O Ti O O O O O O Mo O O O Ti O O O O O Ti", "tags": "11100010111010010101100000010100011110001100100101010010101101101001010122221122211221111112112221212121112211112111221221111222221221212221112211111111111111111111111111", "positions_angstrom": [[9.782, 6.369, 10.855], [9.046, 5.475, 9.704], [5.427, 6.665, 11.226], [1.648, 9.165, 5.447], [3.771, 7.743, 5.069], [7.476, 1.032, 5.71], [2.795, 2.05, 11.774], [8.667, 5.42, 8.123], [8.682, 6.83, 13.667], [1.54, 8.753, 12.909], [5.708, 3.885, 10.808], [5.131, 8.196, 5.856], [8.798, 2.482, 11.791], [7.151, 5.95, 8.003], [3.136, 3.356, 7.012], [9.033, 6.09, 12.265], [9.757, 3.975, 6.1], [6.794, 5.347, 16.02], [4.71, 3.02, 6.984], [3.878, 1.982, 10.577], [1.943, 4.368, 9.144], [0.182, 9.459, 6.063], [2.316, 7.725, 5.765], [6.136, 0.165, 7.732], [9.752, 8.157, 5.725], [8.655, 4.036, 7.289], [6.038, 0.501, 6.172], [5.685, 9.14, 10.019], [9.465, 2.635, 5.295], [1.906, 4.612, 10.749], [4.958, 1.707, 6.046], [1.26, 6.576, 5.346], [10.224, 6.617, 5.91], [4.721, 8.083, 10.776], [0.853, 10.078, 15.428], [5.317, 2.476, 10.067], [7.088, 7.035, 13.783], [5.891, 5.716, 7.014], [1.317, 1.88, 8.314], [0.708, 3.971, 6.818], [6.53, 10.31, 9.265], [4.97, 5.128, 11.598], [0.189, 0.71, 8.472], [9.818, 6.382, 7.482], [10.334, 7.805, 16.333], [0.458, 9.828, 7.639], [9.933, 0.17, 5.347], [6.383, 1.214, 10.159], [9.016, 1.282, 6.063], [1.628, 3.144, 11.423], [6.062, 6.858, 5.84], [10.354, 0.148, 9.963], [9.345, 1.273, 7.684], [4.539, 5.926, 7.906], [3.559, 7.658, 9.721], [2.402, 7.455, 7.375], [9.699, 8.0, 10.535], [9.585, 5.311, 5.172], [2.822, 9.698, 12.685], [0.802, 5.771, 11.024], [4.741, 8.423, 7.427], [8.468, 10.135, 11.759], [9.421, 6.465, 16.517], [5.104, 2.772, 8.528], [9.198, 9.552, 10.393], [5.697, 9.625, 5.349], [1.774, 3.389, 7.883], [6.479, 1.826, 13.227], [5.662, 4.224, 6.414], [4.02, 8.867, 11.985], [3.788, 7.325, 8.182], [8.038, 9.711, 9.264], [4.488, 3.911, 23.338], [7.989, 9.164, 23.356], [6.238, 1.247, 22.241], [7.988, 0.132, 21.964], [3.072, 6.384, 20.148], [10.148, 5.142, 17.202], [6.24, 7.869, 23.726], [4.49, 2.658, 21.753], [7.992, 7.913, 21.771], [3.047, -0.384, 16.862], [1.622, 6.48, 17.834], [6.236, 5.059, 23.771], [6.235, -0.187, 23.777], [8.313, 6.845, 17.622], [6.358, 1.498, 20.194], [5.801, 4.085, 17.292], [3.938, 4.486, 19.878], [5.018, 9.105, 16.791], [6.034, 8.114, 18.102], [4.488, 0.131, 21.956], [5.015, 2.955, 14.324], [0.992, 2.3, 19.459], [4.488, 9.166, 23.353], [0.988, 0.132, 21.957], [0.988, 3.913, 23.344], [8.06, 2.777, 19.658], [4.491, 7.911, 21.77], [3.197, 6.143, 16.418], [7.987, 3.911, 23.342], [9.602, 2.964, 15.827], [2.738, -0.185, 23.774], [8.142, 9.092, 19.346], [6.421, 2.574, 15.95], [9.95, 3.728, 19.46], [2.74, 6.501, 22.25], [9.735, 2.619, 23.717], [9.156, 5.965, 14.978], [3.516, 7.84, 17.66], [4.62, 1.007, 19.403], [0.532, 5.46, 19.18], [9.741, 7.872, 23.727], [4.559, 7.7, 19.515], [4.529, 2.969, 18.629], [9.546, 8.19, 13.741], [7.989, 5.387, 21.958], [9.738, 1.25, 22.245], [9.113, 1.07, 14.122], [9.74, 6.502, 22.252], [2.74, 5.06, 23.771], [9.592, 6.539, 20.0], [9.761, 1.252, 20.099], [7.98, 1.536, 18.137], [2.678, 1.387, 20.05], [2.74, 2.62, 23.709], [0.984, 2.659, 21.76], [9.74, -0.185, 23.778], [2.738, 1.248, 22.24], [7.988, 2.66, 21.756], [5.562, 0.459, 17.684], [9.738, 5.06, 23.772], [0.99, 5.384, 21.957], [6.247, 6.642, 20.149], [0.989, 7.91, 21.77], [9.374, -0.098, 18.585], [0.988, 9.166, 23.352], [6.239, 6.502, 22.25], [6.237, 2.617, 23.71], [1.592, 8.552, 17.31], [2.119, 7.612, 15.377], [4.428, 4.607, 15.558], [4.49, 5.384, 21.953], [2.738, 7.872, 23.724], [0.73, 3.71, 16.138], [3.561, 2.541, 13.096], [4.759, 7.293, 15.529], [5.859, 6.071, 14.734], [7.858, 7.361, 19.327], [0.687, 8.454, 14.502], [6.364, 10.012, 15.558], [0.504, 9.305, 18.696], [2.728, 0.725, 15.449], [1.641, 4.955, 15.286], [3.985, 1.921, 15.677], [1.338, 2.11, 15.284], [4.192, 9.589, 19.468], [8.824, -0.041, 16.536], [2.049, 4.096, 19.862], [8.114, 1.242, 12.681], [1.617, 3.45, 17.631], [3.414, 10.218, 14.101], [4.416, 5.445, 18.108], [10.129, 1.054, 15.882], [0.299, 1.28, 17.653], [2.269, 0.526, 11.91], [7.004, 4.186, 18.84], [5.335, 4.851, 13.183], [3.368, 5.078, 11.299], [6.957, 0.881, 16.56]]}, "run_times": ["melt and quench of 2 cells with the learned potential PET-MAD, 64 runs (170 atoms): 2,052 to 5,872 s each on 4 vCPUs (AMD EPYC, Intel Xeon).", "r²SCAN relaxation, 127 runs (170 atoms): 117 to 719 s each on 16 vCPUs (AMD EPYC, Intel Xeon).", "HSE06 single point, 4 runs (170 atoms): 478 to 1,026 s each on 16 vCPUs (AMD EPYC, Intel Xeon)."]}